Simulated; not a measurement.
{"formula": "YCrO4", "space_group": "I4_122", "property": "phonon spectrum", "method": {"name": "harmonic phonons by finite displacements in r²SCAN+U", "program": "The DFT code for the forces and phonopy 4.13 for the dynamical matrices, with our own scripts for the force constants, their interpolation and the sums", "known_error": "In our tests of r²SCAN on magnetic insulators, mostly with a U, the highest optical frequency at Γ, without any longitudinal shift, was typically 1% from the measured one and at worst 35% (17 crystals), and the entropy, which lacks the spins' part, up to 22% too low (4). Those tests had phonopy's usual interpolation, and not this one, which hasn't been tested against measurement. It's least sure for the softest sound waves, which it can make too stiff or too soft, and so for the displacements, above all in layers, chains or molecules."}, "notes": ["The force constants are from frozen waves at 4 distinct wavevectors, on a superlattice that is at least 11 Å across.", "The LO–TO splitting is from Born charges and ε∞ found by perturbation theory with PBEsol+U, on the crystal as relaxed in PBEsol+U, with a U of 2.8 eV on Cr, so the longitudinal modes and the highest frequency are less sure than the rest.", "The sums over the modes are given whether or not the crystal survives to each temperature, and leave out anharmonicity, thermal expansion and the spins' part.", "An instability between the calculated wavevectors could be missed, as could a weak one to a uniform strain.", "The Debye temperature is that of a Debye spectrum with the same mean frequency, and can lie far from the usual one, which rests on the sound waves.", "Wavevectors q are in the reciprocal axes of the conventional cell.", "The remaining notes are on the crystal's structure and ground state.", "r²SCAN+U can choose the wrong magnetic order, or give one to a crystal that really has none.", "With a U, an order of the d orbitals can distort a crystal far more than it really does."], "caution": "Some of these results are doubtful; see the notes after them.", "values": {"has_imaginary_modes": false, "highest_frequency_cm-1": 941, "optical_frequencies_at_gamma_cm-1": [88, 133, 133, 157, 164, 164, 181, 199, 199, 214, 241, 256, 256, 266, 275, 275, 303, 303, 318, 378, 384, 384, 403, 429, 441, 764, 764, 792, 793, 808, 860, 860, 895], "frequencies_at_zone_boundary_cm-1": {"q = (0, 0, 1)": [58, 62, 121, 121, 140, 163, 178, 178, 181, 181, 188, 188, 245, 245, 267, 269, 269, 269, 273, 282, 283, 304, 364, 375, 400, 400, 421, 421, 729, 811, 812, 812, 827, 881, 881, 888], "q = (1/2, 0, 1/2)": [87, 108, 124, 129, 133, 136, 160, 167, 193, 204, 211, 219, 235, 252, 253, 254, 272, 275, 289, 295, 317, 324, 346, 361, 384, 403, 419, 458, 752, 771, 798, 803, 836, 837, 879, 941], "q = (1/2, 1/2, 0)": [95, 97, 132, 134, 159, 162, 165, 166, 169, 169, 190, 199, 226, 231, 237, 257, 262, 266, 285, 295, 327, 341, 341, 343, 412, 425, 426, 426, 759, 802, 808, 809, 818, 859, 868, 919]}, "dispersion_cm-1": {"(ζ, 0, 0)": {"ζ = 0": [0, 0, 0, 88, 133, 133, 157, 164, 166, 181, 199, 214, 228, 241, 256, 256, 266, 275, 302, 303, 303, 318, 378, 384, 386, 403, 429, 441, 764, 792, 793, 808, 821, 860, 890, 895], "ζ = 1/2*": [46, 78, 124, 132, 142, 154, 159, 163, 175, 177, 193, 208, 224, 245, 246, 258, 258, 268, 282, 296, 305, 339, 340, 377, 398, 415, 429, 431, 754, 797, 807, 812, 826, 855, 872, 912], "ζ = 1": [58, 62, 121, 121, 140, 163, 178, 178, 181, 181, 188, 188, 245, 245, 267, 269, 269, 269, 273, 282, 283, 304, 364, 375, 400, 400, 421, 421, 729, 811, 812, 812, 827, 881, 881, 888]}, "(ζ, ζ, 0)": {"ζ = 0": [0, 0, 0, 88, 133, 133, 157, 164, 166, 181, 199, 214, 228, 241, 256, 256, 266, 275, 302, 303, 303, 318, 378, 384, 386, 403, 429, 441, 764, 792, 793, 808, 821, 860, 890, 895], "ζ = 1/4*": [57, 67, 97, 111, 138, 146, 154, 170, 172, 177, 193, 218, 219, 246, 248, 252, 257, 283, 284, 307, 309, 319, 364, 369, 392, 416, 429, 438, 761, 794, 798, 808, 835, 859, 863, 914], "ζ = 1/2": [95, 97, 132, 134, 159, 162, 165, 166, 169, 169, 190, 199, 226, 231, 237, 257, 262, 266, 285, 295, 327, 341, 341, 343, 412, 425, 426, 426, 759, 802, 808, 809, 818, 859, 868, 919]}, "(0, 0, ζ)": {"ζ = 0": [0, 0, 0, 88, 133, 133, 157, 164, 164, 181, 199, 199, 241, 256, 256, 266, 275, 275, 303, 303, 318, 338, 378, 384, 384, 413, 429, 441, 764, 764, 793, 808, 860, 860, 895, 895], "ζ = 1/2*": [85, 87, 105, 109, 113, 139, 144, 180, 196, 203, 219, 220, 223, 253, 264, 270, 272, 290, 297, 299, 308, 319, 340, 355, 368, 409, 417, 461, 752, 778, 782, 825, 830, 850, 868, 939], "ζ = 1": [58, 62, 121, 121, 140, 163, 178, 178, 181, 181, 188, 188, 245, 245, 267, 269, 269, 269, 273, 282, 283, 304, 364, 375, 400, 400, 421, 421, 729, 811, 812, 812, 827, 881, 881, 888]}}, "density_of_states": {"bin_width_cm-1": 50, "percent_of_modes": [0, 3, 13, 13, 10, 16, 7, 7, 8, 1, 0, 0, 0, 0, 0, 7, 8, 4, 3]}, "mean_frequency_cm-1": 377, "mean_frequency_by_element_cm-1": {"Y": 178, "Cr": 402, "O": 420}, "debye_temperature_of_the_mean_frequency_K": 723, "widest_gap_cm-1": 267, "branch_groups": [{"branches": 28, "range_cm-1": [0, 462], "kinetic_energy_percent": {"O": 63, "Y": 21, "Cr": 16}}, {"branches": 8, "range_cm-1": [729, 941], "kinetic_energy_percent": {"O": 79, "Cr": 20}}], "zero_point_energy_meV_per_atom": 70.1, "vibrational_free_energy_meV_per_atom": {"50 K": 70, "100 K": 69, "200 K": 60, "298 K": 43, "600 K": -43, "1000 K": -212}, "vibrational_entropy_J_per_K_mol_atoms": {"50 K": 1.0, "100 K": 4.6, "200 K": 12.8, "298 K": 19.6, "600 K": 34.3, "1000 K": 46.3}, "isochoric_heat_capacity_J_per_K_mol_atoms": {"50 K": 2.6, "100 K": 8.3, "200 K": 15.3, "298 K": 18.7, "600 K": 22.8, "1000 K": 24.1}, "isochoric_specific_heat_at_298_K_J_per_g_K": 0.548, "mean_on_site_force_constant_N_per_m": {"Y": 197, "Cr": 732, "O": 230}, "rms_displacement_along_one_axis_at_298_K_Å": {"Y": 0.07, "Cr": 0.067, "O": 0.096}, "rms_displacement_along_one_axis_at_0_K_Å": {"Y": 0.036, "Cr": 0.037, "O": 0.061}, "rms_displacement_by_axis_at_298_K_Å": {"Y": {"c": 0.063, "perpendicular to c": 0.073}, "Cr": {"c": 0.057, "perpendicular to c": 0.071}, "O": {"c": 0.084, "perpendicular to c": 0.101}}}, "measured": ["The measured highest Raman-active phonon that isn't an LO mode is 863 cm⁻¹, by Raman scattering, on a powder (Errandonea et al., arXiv:1201.5249, 2012).", "A measured frequency includes anharmonicity, which a harmonic one leaves out, and a mode that the measurement doesn't see can lie higher.", "Measured on YCrO4 (I41/amd): highest zone-centre phonon 863.1 cm⁻¹ (powder, Raman)."], "structure": {"cell": {"a": 7.114, "c": 6.245}, "sites": [["Y", "4a", 0, 0, 0], ["Cr", "4b", 0, 0, 0.5], ["O", "16g", 0.0049, 0.6829, 0.9237]], "relaxed_in": "r²SCAN+U (U = 1 eV on Cr)", "starting_structure": "a measured one from the Crystallography Open Database"}, "ground_state": {"method": "r²SCAN+U", "program": "dft", "energy_above_hull_meV_per_atom": 0, "magnetic_order": "ferromagnetic"}, "notes_on_the_results": {"notes": ["For the interpolation, each force constant, apart from the dipoles' part, which is summed by Ewald's method, is shared among its pair's periodic images, with weights that fall as the seventh power of their distance, and the shares are then adjusted to meet Born and Huang's conditions of rotational invariance and zero stress. That leaves the modes at the superlattice's own wavevectors as they were calculated.", "The optical frequencies at Γ are without the shift of the longitudinal modes, which takes none above the highest.", "The zone's boundary is listed only where a wave doubles the cell. The softest mode there has 48% of its kinetic energy on Y, 26% on Cr and 26% on O, and moves the atoms mostly perpendicular to c.", "The forces are those of its calculated ferromagnetic order at 0 K.", "Its d or f orbitals are ordered, and how its modes split depends on which of their states the search found.", "The dispersion's lines are in the reciprocal axes of the conventional cell, and run from Γ up to the wave that doubles the primitive cell. A point with * is interpolated, which is least sure for the lowest branches, and can make a real mode imaginary, or an imaginary one real. At ζ = 0 the longitudinal modes have their shift for that direction.", "The remaining notes are on the crystal's structure and ground state.", "The crystal's structure is within 0.1 Å of space group I4_1/amd.", "The crystal's relaxation began in space group I4_1/amd with 12 atoms in the primitive cell, and didn't keep that symmetry.", "In our tests on oxides of tetravalent or pentavalent Cr, so narrow a gap in r²SCAN with a U was typically a quarter of HSE06's. So it may be several times too narrow, though the only one that we could set against measurement was too wide."]}, "run_times": {"this_property": ["r²SCAN+U single point (12 atoms, 360 k-points, spin-polarised): 41 s on 4 vCPUs (AMD EPYC).", "r²SCAN+U single point, 43 runs (spin-polarised): from 34 s (12 atoms, 360 k-points) to 2.3 min (24 atoms, 180 k-points) on 16 vCPUs (AMD EPYC), summing to 57 min.", "PBEsol+U single point, 5 runs (12 atoms, spin-polarised): from 8 s (32 k-points, light settings) to 20 s (256 k-points) on 4 vCPUs (AMD EPYC), summing to 59 s.", "PBEsol+U search for the lowest filling of the orbitals, 2 runs (12 atoms, 3×3×3 k-mesh, spin-polarised, light settings): 7 to 54 s each on 4 vCPUs (AMD EPYC).", "PBEsol+U relaxation (12 atoms, 5×5×5 k-mesh, spin-polarised, 7 steps): 27 s on 4 vCPUs (AMD EPYC).", "PBEsol+U relaxation (12 atoms, 256 k-points, spin-polarised, 2 steps): 11 s on 16 vCPUs (AMD EPYC).", "PBEsol+U single point with band energies (12 atoms, 256 k-points, bands at 97 k-points, spin-polarised): 15 s on 16 vCPUs (AMD EPYC).", "PBEsol+U single point with band energies, 2 runs (12 atoms, 256 k-points, spin-polarised): 19 s (bands at 10 k-points) and 26 s (bands at 40 k-points) on 4 vCPUs (AMD EPYC).", "PBEsol+U DFPT permittivity and Born charges with their ground state (12 atoms, 256 k-points, 256-point k-mesh for the field's response in a reduced basis, 1,280-point k-mesh for the sum of the electric susceptibility, spin-polarised): 4.9 min on 16 vCPUs (AMD EPYC).", "phonopy, phonon spectrum and thermal properties from given force constants (12 atoms): 10 s on 4 vCPUs (Intel Xeon).", "phonopy, phonon spectrum and thermal properties from given force constants (12 atoms): 29 s on 1 vCPU (Intel Xeon).", "phonopy, phonon density of states from given force constants (12 atoms): 12 s on 1 vCPU (Intel Xeon).", "phonopy, phonon dispersion from given force constants (12 atoms): 1 s on 1 vCPU (Intel Xeon).", "Together these used 17 vCPU-hours."]}}